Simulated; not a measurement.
{"formula": "Tl2Tb2HfS6", "space_group": "C2/m", "property": "effective masses", "method": {"name": "r²SCAN+rVV10 without spin–orbit coupling or phonons, as the bare bands' conductivity masses, averaged over each edge's carriers at 300 K", "program": "Our DFT code and BoltzTraP2 26.3.1", "known_error": "We have no test with 4f electrons in the core, and in our tests against HSE06 with spin–orbit coupling, r²SCAN's mean masses were 8% off for the electrons of 12 semiconductors and 13% off for the holes of nine, which were mostly too light."}, "notes": ["A carrier's mass is the harmonic mean over directions.", "The distance to the next band is the least at one k-point, among the states within 0.1 eV of the edge.", "Spin–orbit coupling on its heavy atoms can change the masses markedly.", "Real 4f levels, which are left out, can lie within the gap, and then take the place of a band edge.", "Coordinates of k are in the reciprocal axes of the conventional cell.", "The remaining notes are on the crystal's structure and ground state.", "Tb is calculated as trivalent, with its 4f electrons held in the core, so their moment and levels are left out. Its PAW file is pslibrary's, regenerated with an added f projector that was set by agreement with VASP.", "The gap in r²SCAN+rVV10 is typically 20 to 30% too narrow, by our tests.", "The ground state's values with spin–orbit coupling are our DFT code's without it, plus the changes that VASP finds in r²SCAN, since our DFT code can't add it with our PAW files that hold 4f electrons in the core."], "values": {"electron_mass_mₑ": 0.85, "electron_masses_by_direction_mₑ": {"along b": 0.38, "at 4° from [101]": 1.9, "at 5° from [10−1]": 2.6}, "electron_density_of_states_mass_mₑ": 1.8, "effective_density_of_conduction_states_at_300_K_per_cm3": 5.9e+19, "conduction_bottom_at": "zone-boundary point k = (0, 1, 0)", "distance_to_the_next_conduction_band_eV": 0.12, "hole_mass_mₑ": 0.51, "hole_masses_by_direction_mₑ": {"normal to the ab plane": 0.25, "along b": 0.88, "along a": 1.2}, "hole_density_of_states_mass_mₑ": 0.63, "effective_density_of_valence_states_at_300_K_per_cm3": 1.3e+19, "valence_top_at": "zone-boundary point k = (0, 0, 0.5)", "distance_to_the_next_valence_band_eV": 0.66}, "structure": {"cell": {"a": 6.749, "b": 11.639, "c": 7.815, "beta": 107.19}, "sites": [["Tl", "4g", 0, 0.1702, 0], ["Tb", "4h", 0, 0.3332, 0.5], ["Hf", "2c", 0, 0, 0.5], ["S", "4i", 0.2444, 0, 0.3029], ["S", "8j", 0.2242, 0.1565, 0.6953]], "relaxed_in": "r²SCAN+rVV10", "starting_structure": "a calculated one from the Alexandria database"}, "ground_state": {"method": "r²SCAN+rVV10", "program": "our DFT code", "energy_above_hull_meV_per_atom": 20, "magnetic_order_without_4f_moments": "none"}, "run_times": {"this_property": ["Our DFT code, r²SCAN+rVV10 single point with band energies, 6 runs (11 atoms, 32 k-points): from 10 s (bands at 87 k-points) to 26 s (bands at 320 k-points) on 16 vCPUs (Intel Xeon), summing to 1.9 min.", "BoltzTraP2, band interpolation and Boltzmann transport (11 atoms, 4 bands, 648 irreducible k-points): 40 s on 4 vCPUs (AMD EPYC).", "Together these used 32 vCPU-minutes."]}}